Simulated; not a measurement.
{"formula": "Zr8ZnSn2", "space_group": "C2/m", "property": "magnetic ground state among collinear orders", "method": {"name": "r²SCAN", "program": "dft", "known_error": "On metals with no moment on V to Ni or in an f shell in our tests, it told rightly whether a magnet has a net moment or is an antiferromagnet in 4 of 7, gave moments to 7 of 18 that have no magnetic order, and made weak magnets' moments several times too large. Its competing phases and elements may have used any of our builds. Put on one zero, their energies agreed within 0.13 meV per atom in nine of ten, but about one magnetic run in fifty ended in another state."}, "notes": ["The moments are spins alone, and a site's is that within a sphere whose radius is about 0.4 of its atom's shortest bond.", "A label such as Zr1 counts that element's sites, in the structure's order.", "The values with spin–orbit coupling rest on a further run, with no atom moved and the spins started along c. All the others leave it out.", "The polarisation is averaged over about 0.1 eV."], "caution": "Some of these results are doubtful; see the notes after them.", "structure": {"cell": {"a": 15.699, "b": 4.421, "c": 7.425, "beta": 109.97}, "sites": [["Zr", "4i", 0.0899, 0, 0.4454], ["Zr", "4i", 0.1793, 0, 0.9177], ["Zr", "4i", 0.3596, 0, 0.8055], ["Zr", "4i", 0.4555, 0, 0.2439], ["Zn", "2a", 0, 0, 0], ["Sn", "4i", 0.282, 0, 0.3468]], "relaxed_in": "r²SCAN", "starting_structure": "a calculated one from the Alexandria database"}, "values": {"magnetic_order": "ferromagnetic", "kind_of_order_is_decided_in_this_method": false, "net_moment_μB_per_formula_unit": 0.93, "magnetisation_T": 0.045, "site_moments_μB": {"Zr1": 0.04, "Zr3": 0.1, "Zr4": 0.12}, "spin_polarisation_at_fermi_level_percent": 8, "with_spin_orbit": {"net_spin_moment_μB_per_formula_unit": 1.05}, "without_it_on_the_same_k_points": {"net_spin_moment_μB_per_formula_unit": 1.05}, "list_of_orders": [{"order": "parallel spins", "energy_meV_per_magnetic_atom": 0}, {"order": "no moments", "energy_meV_per_magnetic_atom": 0.4}]}, "ground_state": {"method": "r²SCAN", "program": "dft", "energy_above_hull_meV_per_atom": 108}, "notes_on_the_results": {"notes": ["By their coarse meshes of k-points, the list's energies can be several meV off.", "The magnetic order is undecided, since the lowest states are too close to rank with confidence. One of them has no moments, and the values are for another. DFT often gives a metal weak moments that the real one lacks, so this one's may not be real.", "This is the lowest state found from nine collinear starts. The list's distances and energies, per magnetic atom, are from rougher runs with fewer k-points, on the structure relaxed from parallel spins. With the full k-points, and relaxed only where that promised a gain, the best other state lies 0.9 meV per magnetic atom higher. The atoms that count as magnetic here are half of the Zr."]}}